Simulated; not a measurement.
{"formula": "Ga2S3", "space_group": "R-3m", "property": "Bader charges", "method": {"name": "r²SCAN+rVV10, with Bader's analysis of the density", "program": "our DFT code", "known_error": "In our tests on over 100 crystals, our DFT code's and VASP's mean charges of an element differed by 0.01 e in the median, and by about 0.3 e at most, in perchlorates, where our DFT code's match a calculation with all the electrons."}, "notes": ["Sites are numbered by element in the order of the structure's list, and are given only where an element's atoms differ by 0.05 e or more.", "A Bader charge is not an oxidation state: in a salt it's usually smaller, and in an alloy it also counts how the atoms share the space.", "Our own script averages the atoms' charges, and gives any maximum of the density on a bond between two like atoms of a non-metal or metalloid to those atoms."], "caution": "The crystal's structure or ground state is in some doubt; see the notes after the results.", "structure": {"cell": {"a": 3.527, "c": 26.258}, "sites": [["Ga", "6c", 0, 0, 0.3979], ["S", "3a", 0, 0, 0], ["S", "6c", 0, 0, 0.2256]], "relaxed_in": "r²SCAN+rVV10", "starting_structure": "a calculated one from the Materials Cloud three-dimensional crystals database, as copied in the data set Massive Atomic Diversity"}, "values": {"mean_charges_e": {"Ga": 1.35, "S": -0.9}, "charges_of_unlike_sites_e": {"S1": -1.03, "S2": -0.83}, "mean_basin_volumes_Å3": {"Ga": 10.6, "S": 24.3}}, "ground_state": {"method": "r²SCAN+rVV10", "program": "our DFT code", "energy_above_hull_meV_per_atom": 144, "magnetic_order": "none"}, "notes_on_the_results": {"notes": ["The remaining notes are on the crystal's structure and ground state.", "The crystal lies 144 meV per atom above another structure of this formula, a measured one (COD 8101056) in space group Cc.", "At its size, the gap in r²SCAN+rVV10 is typically 20 to 40% too narrow, by our tests, and can be under half the real one."]}, "run_times": {"this_property": ["Our DFT code, r²SCAN+rVV10 single point with Bader charges (5 atoms, 512 k-points): 10 s on 4 vCPUs (Intel Xeon)."]}}